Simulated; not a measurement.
{"formula": "LaAu2Ge2", "space_group": "I4/mmm", "property": "Mössbauer parameters", "of": {"nucleus": "197Au"}, "method": {"name": "r²SCAN", "program": "dft", "known_error": "Those of linear gold(I) were 11 to 38% too small, and those of square-planar gold(III) up to 1.9 mm/s off, most of all where the measured one is near zero."}, "notes": ["Spin–orbit coupling is left out, which can move the gradients at and beside Au. In our tests it moved some heavy elements' by next to nothing, and Bi's in Bi₂Se₃ by over half."], "structure": {"cell": {"a": 4.469, "c": 10.49}, "sites": [["La", "2a", 0, 0, 0], ["Au", "4d", 0, 0.5, 0.25], ["Ge", "4e", 0, 0, 0.3825]], "relaxed_in": "r²SCAN", "starting_structure": "a calculated one from the Alexandria database"}, "values": {"sites": {"Au": {"isomer_shift_mm_per_s": null, "quadrupole_splitting_mm_per_s": -1.04, "Vzz_1e21_V_per_m2": -9.78, "asymmetry": 0, "Vzz_axis": "along c"}}}, "ground_state": {"method": "r²SCAN", "program": "dft", "energy_above_hull_meV_per_atom": 0, "magnetic_order": "none"}, "notes_on_the_results": {"notes": ["The parameters are for atoms at rest. Velocities are for the γ ray of 77.3 keV. The splitting has the sign of eQVzz, for the ground level's tabulated quadrupole moment Q of +547 mb (Stone, IAEA, INDC(NDS)-0833, 2021).", "At Au the isomer shift comes out as +1.98 mm/s.", "By Löwdin's projections in the DFT code, Au's d orbitals hold 9.61 electrons, and dxy + dx²−y² − (dxz + dyz)/2 − dz² is +0.03, with z along the axis of Vzz. These counts move charge from anions to cations, so they compare only between sites with like neighbours, and to about 0.03 electron. A positive imbalance makes Vzz more positive, but uneven p orbitals, which aren't counted, often outweigh it.", "The isomer shift is against a source in Pt, from the density at the nucleus by a straight line that is fitted to the measured shifts of 12 sites. It misses those by nearly a fifth of their range, so the shift isn't given as a value."]}, "run_times": {"this_property": ["r²SCAN single point with electric field gradients (5 atoms, 3,888 k-points): 40 s on 4 vCPUs (Intel Xeon).", "r²SCAN single point with electric field gradients on a coarser k-mesh as a check (5 atoms, 1,728 k-points): 16 s on 4 vCPUs (Intel Xeon).", "r²SCAN single point (5 atoms, 864 k-points): 16 s on 4 vCPUs (AMD EPYC).", "Together these used 4.8 vCPU-minutes."]}}